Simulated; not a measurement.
{"formula": "Cs3MnF7", "space_group": "P4/mbm", "property": "magnetic ordering temperature, exchange couplings and magnons", "method": {"name": "r²SCAN+U (U = 1.7 eV on Mn) fit to collinear orders' energies, with a classical Monte Carlo", "program": "The DFT code and UppASD 6.0.2", "known_error": "On oxides and fluorides with a U it was mostly too low, and came within a quarter of the measured ordering temperature for 7 of 9 in our first test but only 1 of 11 in a second, where it gave 0.1 to 2 times the measured one, and it was far too high for a ferromagnetic iodide."}, "notes": ["These values belong to the calculated collinear order, which may well not be the real one, and another order would have others.", "The couplings are from the energies of collinear orders, with the relaxed crystal held. 13 runs were made, in cells of up to 44 atoms. The k-meshes have 12 to 24 points.", "The Curie–Weiss temperature is much rougher than an ordering temperature, and can have the wrong sign where couplings compete.", "A coupling's neighbours are the number of such pairs that an atom of its first site has, on average.", "With the same couplings, quantum spins S would have mean-field and Curie–Weiss temperatures (S + 1)/S times as large as these classical ones.", "With a U the couplings and magnons may still be too strong. Classical spins order too low, which can hide that in the temperature.", "The remaining notes are on the crystal's structure and ground state.", "In our tests on five chlorides and bromides, the gap in r²SCAN with a U was up to 1.5 eV too narrow. We have tested no fluoride, whose gap may be several eV too narrow.", "r²SCAN+U can choose the wrong magnetic order, or give one to a crystal that really has none."], "caution": "The crystal's structure or ground state is in some doubt; see the notes after the results.", "structure": {"cell": {"a": 8.337, "c": 6.24}, "sites": [["Cs", "2a", 0, 0, 0], ["Cs", "4h", 0.1914, 0.6914, 0.5], ["Mn", "2d", 0, 0.5, 0], ["F", "2b", 0, 0, 0.5], ["F", "4g", 0.1537, 0.6537, 0], ["F", "8k", 0.3919, 0.8919, 0.2072]], "relaxed_in": "r²SCAN+U (U = 1.7 eV on Mn)", "starting_structure": "a measured one from the Crystallography Open Database"}, "values": {"curie_temperature_K": 1.1, "mean_field_temperature_K": 1.7, "curie_weiss_temperature_K": 1.7, "model_keeps_the_order": true, "magnon_bandwidth_meV": 0.63, "spin_wave_stiffness_meV_Å2": 1.4, "exchange_stiffness_pJ_per_m": 0.01, "mean_spins_with_what_they_induce_μB": {"Mn": 3.0}, "chief_couplings": [{"pair": "Mn–Mn", "distance_Å": 5.89, "neighbours": 4, "J_meV": 0.1}, {"pair": "Mn–Mn", "distance_Å": 6.24, "neighbours": 2, "J_meV": -0.02}, {"pair": "Mn–Mn", "distance_Å": 8.34, "neighbours": 4, "J_meV": 0.0}, {"pair": "Mn–Mn", "distance_Å": 8.58, "neighbours": 8, "J_meV": 0.01}]}, "ground_state": {"method": "r²SCAN+U", "program": "dft", "energy_above_hull_meV_per_atom": 0, "magnetic_order": "ferromagnetic", "kind_of_order_is_decided_in_this_method": false}, "notes_on_the_results": {"notes": ["They are fitted to E = −Σ J e·e over pairs of unit vectors, so a positive J favours parallel spins. There are 4 couplings, out to 8.6 Å, which take in those of longer bonds. The fit misses the energies by 0.00 meV per spin, where those energies span 0.48 meV per spin.", "All of one atom's couplings add up to: Mn +0.43 meV.", "In the model this order is stable against every small turn, so no spiral, canting or other order lies lower.", "The magnons are from linear spin-wave theory without anisotropy. Their stiffness is the geometric mean of three principal values that run from 0.37 to 2.7 meV Å².", "The remaining notes are on the crystal's structure and ground state.", "The magnetic order is undecided, since the lowest states are too close to rank with confidence."]}, "run_times": {"this_property": ["r²SCAN+U single point, 2 runs (22 atoms, 24 k-points, spin-polarised): 19 to 25 s each on 4 vCPUs (AMD EPYC).", "r²SCAN+U single point, 11 runs (44 atoms, spin-polarised): from 10 s (16 k-points) to 25 s (12 k-points) on 16 vCPUs (AMD EPYC), summing to 3.0 min.", "UppASD, classical Heisenberg Monte Carlo temperature scan with the model's ground state and spin waves (2 spins and 18 couplings per cell, supercells of some thousands of spins): 16 s on 16 vCPUs (Intel Xeon).", "Together these used 55 vCPU-minutes."]}}